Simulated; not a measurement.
{"material": "amorphous SiO₂/largely crystalline HfO₂ with an oxide layer of 75% La and 25% Hg", "family": "dipole layers between amorphous silica and largely crystalline hafnia", "design": {"dopant": "La", "codopant": "Hg", "share": 25}, "added_cations_1e14_per_cm2": {"Hg": 1.81, "La": 5.44}, "method": "Learned potentials made this structure. NEP89 quenched the two films, and PET-MAD relaxed them, and then, with every mass set to 25 u, melted the middle of the stack at 5000 K, held it at 3200 K for 4.5 ps, cooled it to 1400 K in 9 ps and then to 100 K, and relaxed it. r²SCAN at 500 eV (PAW, Γ point, dipole correction) then relaxed it for up to 12 steps, towards 0.12 eV/Å. Atoms tagged 0 stayed where the potentials put them, and those tagged 2 moved as one body. The undoped stacks' and crystalline oxides' values were calculated beforehand in the DFT code, with the same PAW files. A threshold shift is the vacuum step of a blank, which is the same stack with a layer of HfO₂, less this stack's.", "check_against_measurements": "This method missed its check: for six elements, differences between mean shifts were 0.32 V off, where 0.25 was allowed and predicting no change gives 0.44. That supports a large change's direction, and not its size. The other quantities are unchecked. No measured shift was compared for Hg.", "limits": "There is no silicon channel, gate metal or fixed charge, and the layer was put at the interface by hand. The potentials have no explicit long-range electrostatics. PET-MAD's energies favour large dipoles more than r²SCAN's do, so it probably exaggerates differences between layers. The slab's free faces can set its gap. The melt's height is fixed by an assumed volume for each oxide, which the added thickness mostly repeats.", "note": "This is one small glass. Its step scatters from glass to glass by 0.6 to 1.2 V, depending on the layer, so only the mean of many is a prediction. A state's shares are as the DFT code divides it among the atoms, and another division would give other shares.", "zero_of_the_shifts": "The blank only adds HfO₂ to HfO₂, which should shift nothing, yet its vacuum step lies 0.26 ± 0.05 V from that of the stack with no layer, for an unknown cause. So the zero of these shifts is unsure by about that much, and those from the blank were mostly more negative than the measured ones.", "threshold_shift_of_all_cells_V": {"mean": -0.756, "standard_error": 0.068, "cells": 102, "mean_from_the_stack_with_no_layer": -0.483}, "left_out_of_the_mean_because": "the gap was under 0.2 eV", "r2SCAN": {"vacuum_step_hafnia_less_silica_eV": -0.233, "slab_gap_eV": 0.115, "highest_filled_state_shares": {"Si": 0.0, "O": 0.95, "Hf": 0.05, "La": 0.0, "Hg": 0.0}, "lowest_empty_state_shares": {"Si": 0.0, "O": 0.48, "Hf": 0.02, "La": 0.02, "Hg": 0.47}, "threshold_shift_V": -1.311, "largest_force_left_eV_per_angstrom": 1.557, "dopants": {"Hg": {"effective_coordination_number": 2.52, "oxygen_bond_angstrom": 2.223, "share_of_its_oxygens_on_Si": 0.5, "share_of_its_oxygens_on_Hf": 0.25}, "La": {"effective_coordination_number": 6.0, "oxygen_bond_angstrom": 2.452, "share_of_its_oxygens_on_Si": 0.4, "share_of_its_oxygens_on_Hf": 0.6}}, "Si_O_Si_bridges": 43, "oxygens_on_one_Si": 10, "O_O_bonds": 0}, "structure_from_the_learned_potentials": {"cell_angstrom": [10.5, 10.5, 30.0], "elements": "Si O Si Si Si O O O O Si O O Si O O O O O Si O O Si O O Si Si O Si O Si O O O O Si O O Si O Si O O O Si Si O Si Si Si O Si O O O Si O O O O O O O O Si O O O O O Si O O Hf O Hf O O O O O O Hf O O O Hf Hf O Hf O O Hf Hf Hf O O Hf O Hf O O Hf Hf Hf O Hf O O O Hf O O Hf Hf Hf O O O O O O Hf O O Hf O O O O O O O O O O Hf O O Hf Hf O O O O O O O La Hg O Hg O O La La O La La O O O O La", "tags": "0000100111000100000111001101100111011011100001101100001110011011110010002212121222122121222221112111211221222211221221211221112222211111121111111111111111111111111", "positions_angstrom": [[8.664, 9.329, 6.445], [10.185, 8.838, 6.385], [7.684, 6.596, 6.299], [7.259, 2.282, 8.724], [7.804, 8.829, 11.814], [2.057, 10.131, 6.366], [5.978, 1.662, 7.931], [2.399, 5.977, 11.547], [4.715, 7.284, 11.949], [2.82, 2.389, 9.25], [9.453, 3.037, 5.452], [3.985, 9.291, 7.842], [4.941, 5.082, 6.472], [9.838, 9.95, 9.641], [10.035, 4.465, 7.701], [1.264, 8.725, 8.43], [8.048, 9.364, 7.966], [1.68, 3.224, 8.498], [7.469, 8.053, 8.765], [3.698, 9.406, 12.939], [3.575, 7.287, 9.616], [3.264, 9.075, 14.5], [6.226, 5.941, 5.955], [8.746, 0.332, 5.835], [5.24, 4.318, 9.361], [3.823, 6.374, 10.946], [8.416, 2.32, 7.609], [9.125, 0.593, 10.549], [4.238, 3.087, 9.35], [5.539, 1.998, 6.385], [4.389, 0.881, 6.114], [10.437, 6.005, 12.656], [0.504, 7.692, 10.69], [7.857, 1.363, 9.906], [3.386, 0.126, 7.156], [2.384, 2.086, 10.745], [0.462, 5.085, 10.103], [2.026, 5.938, 6.319], [8.535, 10.287, 11.825], [4.785, 8.89, 11.909], [6.755, 3.709, 9.339], [6.88, 1.986, 5.462], [7.811, 8.13, 5.697], [4.512, 8.522, 9.143], [0.859, 4.606, 8.615], [10.282, 1.602, 11.027], [1.292, 1.139, 11.472], [1.22, 8.806, 6.809], [0.759, 6.178, 11.32], [4.862, 5.158, 10.675], [9.922, 4.499, 6.072], [8.8, 5.603, 5.676], [1.813, 5.718, 7.92], [5.887, 7.891, 8.624], [8.553, 1.433, 16.644], [9.126, 0.649, 15.315], [6.287, 9.329, 12.302], [4.932, 5.23, 8.075], [3.539, 5.602, 5.853], [1.545, 10.115, 10.869], [1.509, 1.444, 13.017], [0.9, 5.006, 5.556], [4.618, 9.508, 10.418], [0.702, 9.085, 9.912], [7.802, 8.118, 10.354], [8.299, 8.075, 13.098], [4.967, 3.49, 6.161], [1.839, 7.519, 6.066], [9.149, 2.919, 16.784], [8.409, 1.913, 6.038], [7.998, 6.759, 7.913], [3.024, 1.074, 8.399], [6.324, 5.185, 23.022], [7.435, 3.435, 22.732], [5.576, 10.48, 20.038], [10.157, 10.433, 22.534], [8.23, 7.073, 19.959], [7.766, 1.686, 24.546], [6.331, 3.72, 18.657], [4.957, 1.682, 24.498], [10.156, 3.428, 22.53], [3.659, 10.432, 24.121], [8.993, 2.156, 20.026], [2.187, 10.432, 22.729], [7.437, 10.437, 22.733], [1.932, 8.95, 19.353], [1.072, 1.682, 23.011], [3.169, 7.337, 19.719], [1.074, 8.682, 23.014], [2.515, 8.683, 24.544], [2.514, 1.685, 24.537], [8.912, 3.432, 24.119], [1.074, 5.181, 23.012], [2.396, 5.182, 19.122], [9.27, 4.805, 19.493], [6.33, 5.208, 20.914], [6.324, 8.686, 23.02], [2.5, 1.463, 17.212], [10.138, 6.934, 20.206], [6.045, 6.905, 18.621], [4.908, 10.435, 22.538], [5.004, 6.891, 20.434], [9.997, 4.581, 17.433], [8.911, 10.435, 24.121], [7.768, 5.184, 24.548], [2.475, 1.562, 19.209], [10.209, 1.683, 24.491], [4.958, 5.184, 24.497], [2.186, 6.932, 22.73], [6.321, 1.686, 23.021], [6.139, 1.72, 20.966], [2.034, 10.02, 14.739], [3.66, 6.932, 24.122], [3.657, 3.432, 24.121], [9.568, 0.312, 19.923], [10.154, 6.931, 22.53], [4.958, 8.682, 24.494], [3.311, 10.267, 19.922], [2.515, 5.182, 24.543], [0.961, 3.579, 18.618], [2.261, 8.612, 17.377], [8.914, 6.933, 24.122], [7.768, 8.689, 24.548], [0.97, 1.689, 20.873], [5.106, 3.341, 20.187], [5.511, 9.696, 18.137], [4.906, 6.933, 22.537], [10.21, 5.181, 24.487], [4.906, 3.433, 22.539], [2.187, 3.434, 22.726], [10.21, 8.678, 24.49], [2.998, 5.788, 17.269], [0.914, 8.439, 20.987], [5.807, 8.671, 20.916], [4.593, 1.676, 18.998], [1.517, 6.933, 16.378], [7.689, 10.155, 19.866], [7.436, 6.936, 22.738], [10.435, 3.391, 20.443], [7.358, 5.344, 19.002], [10.089, 8.64, 19.0], [7.042, 8.284, 15.875], [3.004, 3.312, 20.038], [0.995, 5.278, 20.846], [2.974, 7.531, 14.954], [0.926, 0.215, 18.884], [0.686, 6.335, 18.386], [4.714, 7.739, 16.924], [3.447, 1.65, 13.554], [6.974, 1.242, 16.471], [6.835, 3.769, 13.905], [8.347, 5.749, 17.212], [0.357, 5.334, 15.813], [7.917, 8.587, 18.073], [4.708, 1.167, 16.692], [4.582, 9.543, 15.36], [7.086, 10.111, 14.595], [9.122, 6.541, 14.575], [10.394, 8.037, 15.828], [5.288, 1.671, 14.306], [9.118, 0.461, 17.838], [4.289, 5.183, 19.662], [0.676, 10.395, 16.418]]}, "structure_after_r2SCAN": {"cell_angstrom": [10.5, 10.5, 30.0], "elements": "Si O Si Si Si O O O O Si O O Si O O O O O Si O O Si O O Si Si O Si O Si O O O O Si O O Si O Si O O O Si Si O Si Si Si O Si O O O Si O O O O O O O O Si O O O O O Si O O Hf O Hf O O O O O O Hf O O O Hf Hf O Hf O O Hf Hf Hf O O Hf O Hf O O Hf Hf Hf O Hf O O O Hf O O Hf Hf Hf O O O O O O Hf O O Hf O O O O O O O O O O Hf O O Hf Hf O O O O O O O La Hg O Hg O O La La O La La O O O O La", "tags": "0000100111000100000111001101100111011011100001101100001110011011110010002212121222122121222221112111211221222211221221211221112222211111121111111111111111111111111", "positions_angstrom": [[8.664, 9.329, 6.445], [10.185, 8.838, 6.385], [7.684, 6.596, 6.299], [7.259, 2.282, 8.724], [7.932, 8.71, 11.809], [2.057, 10.131, 6.366], [5.978, 1.662, 7.931], [2.401, 5.864, 11.474], [4.535, 7.334, 12.062], [2.806, 2.381, 9.272], [9.453, 3.037, 5.452], [3.985, 9.291, 7.842], [4.941, 5.082, 6.472], [9.867, 9.929, 9.67], [10.035, 4.465, 7.701], [1.264, 8.725, 8.43], [8.048, 9.364, 7.966], [1.68, 3.224, 8.498], [7.469, 8.053, 8.765], [3.989, 9.672, 13.059], [3.559, 7.32, 9.635], [4.03, 9.307, 14.648], [6.226, 5.941, 5.955], [8.746, 0.332, 5.835], [5.242, 4.341, 9.378], [3.811, 6.396, 10.956], [8.416, 2.32, 7.609], [9.162, 0.58, 10.573], [4.198, 3.137, 9.415], [5.539, 1.998, 6.385], [4.389, 0.881, 6.114], [10.528, 5.907, 12.671], [0.501, 7.636, 10.687], [7.925, 1.383, 9.904], [3.386, 0.126, 7.156], [2.38, 2.027, 10.768], [0.411, 5.047, 10.094], [2.026, 5.938, 6.319], [8.512, 10.255, 11.815], [4.879, 8.906, 11.96], [6.742, 3.693, 9.354], [6.88, 1.986, 5.462], [7.811, 8.13, 5.697], [4.512, 8.522, 9.143], [0.859, 4.606, 8.615], [10.34, 1.501, 11.188], [1.376, 1.028, 11.543], [1.22, 8.806, 6.809], [0.774, 6.116, 11.297], [4.933, 5.257, 10.662], [9.922, 4.499, 6.072], [8.8, 5.603, 5.676], [1.813, 5.718, 7.92], [5.887, 7.891, 8.624], [9.093, 1.499, 16.749], [9.651, 0.625, 15.489], [6.433, 9.068, 12.382], [4.932, 5.23, 8.075], [3.539, 5.602, 5.853], [1.59, 10.026, 10.896], [1.696, 1.226, 13.101], [0.9, 5.006, 5.556], [4.721, 9.488, 10.446], [0.72, 9.038, 9.921], [7.87, 8.055, 10.336], [8.658, 8.063, 13.073], [4.967, 3.49, 6.161], [1.839, 7.519, 6.066], [9.835, 2.926, 16.815], [8.409, 1.913, 6.038], [7.998, 6.759, 7.913], [3.024, 1.074, 8.399], [7.004, 5.267, 23.139], [8.116, 3.517, 22.848], [6.214, 10.558, 20.196], [10.837, 10.514, 22.651], [8.931, 7.1, 20.094], [8.446, 1.768, 24.662], [7.022, 3.768, 18.745], [5.638, 1.764, 24.614], [10.836, 3.51, 22.646], [4.34, 10.514, 24.237], [9.678, 2.153, 20.257], [2.868, 10.513, 22.845], [8.118, 10.519, 22.849], [2.621, 9.023, 19.515], [1.752, 1.764, 23.128], [3.801, 7.373, 19.876], [1.754, 8.764, 23.13], [3.196, 8.765, 24.66], [3.195, 1.767, 24.654], [9.592, 3.514, 24.235], [1.754, 5.263, 23.129], [3.076, 5.225, 19.243], [9.93, 4.813, 19.558], [6.979, 5.258, 21.002], [7.005, 8.768, 23.137], [3.034, 1.594, 17.461], [10.835, 7.03, 20.299], [6.739, 6.951, 18.722], [5.588, 10.517, 22.654], [5.658, 6.941, 20.561], [10.681, 4.583, 17.532], [9.591, 10.516, 24.237], [8.448, 5.265, 24.664], [3.103, 1.657, 19.412], [10.89, 1.765, 24.607], [5.638, 5.266, 24.613], [2.866, 7.014, 22.846], [7.002, 1.767, 23.138], [6.79, 1.8, 21.068], [3.283, 10.558, 15.377], [4.34, 7.013, 24.238], [4.338, 3.514, 24.237], [10.257, 0.331, 20.211], [10.835, 7.013, 22.647], [5.638, 8.764, 24.61], [3.979, 10.34, 20.068], [3.195, 5.264, 24.659], [1.631, 3.627, 18.75], [2.929, 8.713, 17.544], [9.594, 7.014, 24.238], [8.448, 8.77, 24.664], [1.643, 1.789, 21.017], [5.752, 3.414, 20.305], [6.145, 9.662, 18.239], [5.587, 7.014, 22.654], [10.89, 5.262, 24.604], [5.587, 3.514, 22.655], [2.867, 3.516, 22.842], [10.89, 8.759, 24.606], [3.736, 5.906, 17.318], [1.486, 8.605, 21.091], [6.469, 8.723, 20.997], [5.254, 1.728, 19.082], [2.14, 7.029, 16.537], [8.353, 10.215, 20.064], [8.116, 7.018, 22.854], [11.079, 3.463, 20.586], [8.039, 5.403, 19.137], [10.777, 8.628, 18.968], [8.015, 8.167, 15.892], [3.688, 3.411, 20.196], [1.676, 5.363, 20.919], [3.549, 7.813, 15.103], [1.527, 0.282, 19.065], [1.372, 6.345, 18.432], [5.386, 7.616, 17.013], [3.426, 2.076, 13.762], [7.492, 1.608, 16.434], [6.494, 3.688, 16.334], [8.944, 5.643, 17.253], [1.017, 5.421, 15.923], [8.55, 8.676, 18.27], [5.069, 0.833, 16.864], [5.555, 9.445, 15.236], [7.864, 9.939, 14.57], [9.726, 6.663, 14.735], [11.178, 8.189, 15.756], [5.181, 2.357, 14.761], [9.574, 0.538, 17.965], [5.0, 5.26, 19.646], [1.278, 10.468, 16.648]]}, "run_times": ["melt and quench of 2 cells with the learned potential PET-MAD, 64 runs (163 atoms): 2,840 to 6,545 s each on 4 vCPUs (AMD EPYC, Intel Xeon).", "r²SCAN relaxation, 112 runs (163 atoms): 130 to 1,193 s each on 16 vCPUs (AMD EPYC, Intel Xeon).", "HSE06 single point, 4 runs (163 atoms): 837 to 1,008 s each on 16 vCPUs (Intel Xeon)."]}